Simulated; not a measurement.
{"formula": "CsAu3Se2", "space_group": "P-3m1", "property": "surface energy and band edges", "of": {"face": "(1 1 -2 0)", "termination": "half a plane of Au, with CsAuSe2 at 1.57 Å beneath it as cut"}, "method": {"name": "r²SCAN+rVV10 on a slab", "program": "dft"}, "notes": ["The cut leaves half of one plane on each side, and a face that ends in a whole plane can have very different values.", "The slab is bare and stoichiometric. A learned potential (PET-OMat) chose its cut and starting positions, from which r²SCAN+rVV10 relaxed it, with its middle held.", "The values leave out spin–orbit coupling.", "The remaining notes are on the crystal's structure and ground state.", "The gap in r²SCAN+rVV10 is typically 20 to 30% too narrow, by our tests.", "With spin–orbit coupling a gap in r²SCAN+rVV10 is usually too narrow, so it needn't be nearer the real one than the gap without."], "caution": "Some of these results are doubtful; see the notes after them.", "structure": {"cell": {"a": 6.282, "c": 5.144}, "sites": [["Cs", "1a", 0, 0, 0], ["Au", "3f", 0.5, 0, 0.5], ["Se", "2d", "1/3", "2/3", 0.1796]], "relaxed_in": "r²SCAN+rVV10", "starting_structure": "a measured one from the Crystallography Open Database", "slab": {"atoms": 84, "thickness_A": 22.0, "surface_cell": {"a": 10.88, "b": 10.29, "gamma": 90.0}}}, "values": {"surface_energy_J_per_m2": null, "ionisation_energy_eV": null, "electron_affinity_eV": null}, "ground_state": {"method": "r²SCAN+rVV10", "program": "dft", "energy_above_hull_meV_per_atom": 0, "magnetic_order": "none"}, "notes_on_the_results": {"notes": ["More than 3.5 Å below the face, neighbouring atoms move 0.7 Å against each other as the slab relaxes, so it may no longer be a piece of this crystal. So its figures are unreliable, and none is given as a value.", "The cut breaks 7.1 Cs–Se (3.74 Å) and 3.6 Au–Se (2.45 Å) bonds per nm², besides 7.1 Au–Au (3.14 Å) contacts, for the two new faces together."], "on_the_method": {"known_error": "None applies, since it gives no value."}}, "run_times": {"this_property": ["The learned potential PET-OMat, first guess at the structure, which DFT may not use (6 atoms): 12 s on 4 vCPUs (AMD EPYC).", "The learned potential PET-OMat, screening and relaxations of candidate slabs, 2 runs (at most 128 atoms): 78 s (1 face) and 9.2 min (12 faces) on 16 vCPUs.", "r²SCAN+rVV10 relaxation in a fixed cell, 4 runs (cell with vacuum): from 34 s (36 atoms, 6 k-points, 5 steps) to 87 s (84 atoms, 4 k-points, 6 steps) on 16 vCPUs (AMD EPYC), summing to 3.9 min.", "r²SCAN+rVV10 single point, 5 runs (cell with vacuum): from 16 s (36 atoms, 4 k-points) to 64 s (84 atoms, 4 k-points) on 16 vCPUs (AMD EPYC), summing to 3.0 min.", "r²SCAN+rVV10 single point, 2 runs (12 atoms): 12 s (32 k-points) and 13 s (40 k-points) on 4 vCPUs (AMD EPYC).", "r²SCAN+rVV10 single point with band energies, 2 runs (bands at 14 k-points, cell with vacuum): 67 s (48 atoms, 8 k-points) and 2.6 min (84 atoms, 4 k-points) on 16 vCPUs (AMD EPYC).", "r²SCAN+rVV10 single point with band energies, 2 runs (6 atoms, bands at 1 k-point): 5 s (48 k-points) and 8 s (80 k-points) on 4 vCPUs (AMD EPYC).", "HSE06 single point with band energies (6 atoms, 80 k-points, bands at 3 k-points): 21 s on 16 vCPUs (AMD EPYC).", "HSE06 single point (36 atoms, 4 k-points, cell with vacuum): 97 s on 16 vCPUs (AMD EPYC).", "Together these used 6.2 vCPU-hours.", "These runs were for 2 cuts of its faces together."]}}